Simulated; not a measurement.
{"formula": "YbMn2Ge2", "space_group": "I4/mmm", "property": "orbital make-up of the electronic states", "method": {"name": "r²SCAN, with Löwdin's projections of the states", "program": "our DFT code", "known_error": "In our tests on 61 crystals, our DFT code and VASP agreed within 0.05 eV on a centre and 1 point on a share nine times in ten, but another choice of orbitals often changes a share by 10 to 60% of itself, and typically moves a centre by 0.1 eV, or by 0.3 for an early metal's d and 0.7 for a metal's p."}, "notes": ["Our DFT code projects the states on free atoms' orbitals, made orthogonal by Löwdin's method, and our own script averages over energy, so counts and shares are approximate.", "A shell's centre is the mean energy of the middle 80% of its filled states, over all its element's atoms, and its marks are the means around their 10% and 90% points. Its count includes its share of the bonds, so a formally empty shell has one too.", "Energies are from the Fermi level, and states are counted down to −12 eV, or −17 for Yb 5d, Ge 4s and Ge 4p. A shell may have gaps between its marks, so its centre is a mean and needn't be a level. Weight in a distant band can pull a mark far out, and the centre too.", "Densities of states are of both spins, and are converged to about 5%, except beside narrow peaks and in dips. Those at the Fermi level are averaged over about 0.1 eV, so beside a steep edge they take in its tail.", "The rest of the states lies in shells that aren't named, such as most elements' outer s, or in no orbital, as between the atoms. Most metals' empty p shells aren't projected on, so their neighbours' counts and shares take in part of that weight.", "The d shell of Yb is wide enough to take in part of the neighbours' states, so its weight in the filled states and at the Fermi level can be too high.", "These states are calculated without spin–orbit coupling, which would split Yb 4f.", "The remaining notes are on the crystal's structure and ground state.", "r²SCAN binds trivalent Yb too weakly, by about 0.6 eV for each Yb atom beyond its usual error, and divalent YbCl₂ by 0.4, in our tests against measurement. It also puts Yb's filled 4f levels too high, which narrows the gap of a compound of divalent Yb or closes it.", "r²SCAN can give a metal moments that are too large, or that the real one lacks, and can choose the wrong order.", "r²SCAN's large moments on Mn made several metals' volumes over 5% too large in our tests."], "structure": {"cell": {"a": 4.108, "c": 10.792}, "sites": [["Yb", "2a", 0, 0, 0], ["Mn", "4d", 0, 0.5, 0.25], ["Ge", "4e", 0, 0, 0.3841]], "relaxed_in": "r²SCAN", "starting_structure": "a calculated one from the Materials Project"}, "values": {"filled_shells": {"Yb 5d": {"electrons_per_atom": 1.9, "centre_eV": -4.18, "lower_mark_eV": -10.0, "upper_mark_eV": -0.9}, "Yb 4f": {"electrons_per_atom": 13.7, "centre_eV": -0.34, "lower_mark_eV": -0.4, "upper_mark_eV": -0.3}, "Mn 3d": {"electrons_per_atom": 5.6, "centre_eV": -3.19, "lower_mark_eV": -4.5, "upper_mark_eV": -1.2}, "Ge 4s": {"electrons_per_atom": 1.3, "centre_eV": -9.33, "lower_mark_eV": -10.9, "upper_mark_eV": -4.9}, "Ge 4p": {"electrons_per_atom": 3.3, "centre_eV": -3.26, "lower_mark_eV": -6.0, "upper_mark_eV": -1.2}}, "states_at_the_fermi_level_per_eV_per_atom": 0.48, "mean_states_per_eV_per_atom_in_ranges_from_the_fermi_level": {"−1.5 to 0 eV": 2.18, "−0.3 to 0 eV": null, "0 to 0.3 eV": 0.56, "0 to 1.5 eV": 0.68}, "shares_at_the_fermi_level_percent": {"Mn 3d": 40, "Yb 4f": 32, "Ge 4p": 13, "Yb 5d": 8, "Ge 4s": 2, "the rest": 7}, "states_at_the_fermi_level_per_eV_per_atom_of_its_element": {"Yb 5d": 0.18, "Yb 4f": 0.76, "Mn 3d": 0.48, "Ge 4s": 0.023, "Ge 4p": 0.15}}, "ground_state": {"method": "r²SCAN", "program": "our DFT code", "energy_above_hull_meV_per_atom": 0, "magnetic_order": "antiferromagnetic"}, "notes_on_the_results": {"notes": ["No mean is given from −0.3 to 0 eV, since so many states lie near the range's far end that the table's steps of 0.05 eV, with a slight error in the Fermi level, could change it by over a tenth.", "Within 1.5 eV of the Fermi level the density of states, per eV and atom and averaged over about 0.1 eV, is highest (12.99) at −0.35 eV. It stays above half of that from −0.42 to −0.23 eV. Within 1.5 eV of the Fermi level it is lowest (0.37) at −1.15 eV."]}, "run_times": {"this_property": ["Our DFT code, r²SCAN single point with density of states (5 atoms, 9×9×9 k-mesh, 17×17×17 k-mesh for the density of states, spin-polarised): 57 s on 16 vCPUs (AMD EPYC)."]}}